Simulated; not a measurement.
{"formula": "Ca3Al2N4", "space_group": "P2_12_12_1", "property": "Bader charges", "method": {"name": "r²SCAN, with Bader's analysis of the density", "program": "our DFT code", "known_error": "In our tests on over 100 crystals, our DFT code's and VASP's mean charges of an element differed by 0.01 e in the median, and by about 0.3 e at most, in perchlorates, where our DFT code's match a calculation with all the electrons."}, "notes": ["Sites are numbered by element in the order of the structure's list, and are given only where an element's atoms differ by 0.05 e or more.", "A Bader charge is not an oxidation state: in a salt it's usually smaller, and in an alloy it also counts how the atoms share the space.", "Our own script averages the atoms' charges, and gives any maximum of the density on a bond between two like atoms of a non-metal or metalloid to those atoms.", "The remaining notes are on the crystal's structure and ground state.", "The gap in r²SCAN is typically 20 to 30% too narrow, by our tests."], "values": {"mean_charges_e": {"Ca": 1.44, "Al": 2.45, "N": -2.3}, "charges_of_unlike_sites_e": {"N1": -2.4, "N2": -2.32, "N3": -2.17, "N4": -2.31, "N5": -2.33, "N6": -2.19, "N7": -2.32, "N8": -2.39}, "mean_basin_volumes_Å3": {"Ca": 12.9, "Al": 3.9, "N": 19.1}}, "structure": {"cell": {"a": 5.809, "b": 10.668, "c": 15.826}, "sites": [["Ca", "4a", 0.0022, 0.0105, 0.4265], ["Ca", "4a", 0.0327, 0.5093, 0.6799], ["Ca", "4a", 0.0368, 0.9719, 0.2038], ["Ca", "4a", 0.2077, 0.7586, 0.5617], ["Ca", "4a", 0.222, 0.7326, 0.9412], ["Ca", "4a", 0.2394, 0.7361, 0.3332], ["Al", "4a", 0.0074, 0.0183, 0.6309], ["Al", "4a", 0.0137, 0.9911, 0.0069], ["Al", "4a", 0.2368, 0.2436, 0.6283], ["Al", "4a", 0.2447, 0.7503, 0.7486], ["N", "4a", 0.0194, 0.1664, 0.7035], ["N", "4a", 0.0226, 0.2081, 0.328], ["N", "4a", 0.1186, 0.3651, 0.1724], ["N", "4a", 0.1197, 0.3727, 0.5656], ["N", "4a", 0.1289, 0.8872, 0.6907], ["N", "4a", 0.1293, 0.1265, 0.9421], ["N", "4a", 0.2183, 0.526, 0.4113], ["N", "4a", 0.2254, 0.0956, 0.5553]], "relaxed_in": "r²SCAN", "starting_structure": "a measured one from the Crystallography Open Database"}, "ground_state": {"method": "r²SCAN", "program": "our DFT code", "energy_above_hull_meV_per_atom": 0, "magnetic_order": "none"}, "run_times": {"this_property": ["Our DFT code, r²SCAN single point with Bader charges (72 atoms, 40 k-points): 64 s on 16 vCPUs (AMD EPYC)."]}}